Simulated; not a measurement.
{"formula": "C18H13BrO2S", "space_group": "P2_1", "property": "relaxed structure and formation energy", "method": {"name": "r²SCAN+rVV10", "program": "dft", "known_error": "On molecular and organic crystals with hydrogen in our tests, none with a Hubbard U, it put 14 formation energies 0.1 eV per atom below their measured enthalpies, and made volumes 5% too small, on average. Its competing phases and elements may have used any of our builds. Put on one zero, their energies agreed within 0.13 meV per atom in nine of ten, but about one magnetic run in fifty ended in another state."}, "notes": ["The hull is built from a list of measured and predicted phases of these elements, in the same method. Most of those were relaxed by a learned potential and then loosely by DFT, which in a few left the potential's cell as it was.", "The formation energy leaves out zero-point energy, which matters with so much hydrogen.", "The cohesive energy is relative to free atoms, and not to free molecules.", "An organic compound can lie far above the hull and still keep, since its bonds change only over high barriers.", "The groups are judged by their atoms' distances, and leave out bonds to metals.", "A label such as C1 counts that element's sites, in the structure's order.", "The formation energy is relative to graphite, H₂ molecules, O₂ molecules, orthorhombic S₈ and solid Br₂.", "Our list of phases has no other structure of this formula, so none was compared.", "In a crystal of molecules, the gap in r²SCAN+rVV10 was typically 35 to 45% narrower than by G₀W₀ in our tests."], "values": {"formation_energy_eV_per_atom": -0.059, "energy_above_hull_meV_per_atom": 227, "cohesive_energy_eV_per_atom": 5.18, "band_gap_eV": 2.1, "gap_is_direct": false, "least_direct_gap_eV": 2.15, "density_g_per_cm3": 1.73, "volume_Å3_per_atom": 10.24, "magnetic_order": "none", "covalent_groups_of_non_metals_per_formula_unit": {"C18H13BrO2S": 1}, "dimensions_of_bonding": 0, "is_polar": true, "nearest_neighbours_Å": {"C–H": 1.08, "C–O": 1.24, "C–C": 1.35, "C–S": 1.7, "C–Br": 1.89}, "neighbours": {"C1, C2, C5, C6, C10, C13, C15, C16 and C17": "1 H at 1.08 to 1.09 Å and 2 C at 1.35 to 1.46 Å (C–C–C 111 to 126°)", "C3 and C18": "1 O at 1.24 to 1.35 Å and 2 C at 1.38 to 1.47 Å", "C4, C11 and C12": "3 C at 1.39 to 1.44 Å", "C7": "3 H at 1.09 Å and 1 O at 1.43 Å", "C8": "2 C at 1.39 and 1.41 Å (114° apart) and 1 Br at 1.89 Å", "C9": "1 H at 1.08 Å, 1 C at 1.37 Å and 1 S at 1.70 Å (C–C–S 112°)", "C14": "2 C at 1.39 and 1.47 Å (137° apart) and 1 S at 1.73 Å", "H1, H2, H3, H4, H5, H6, H7, H8, H9, H10, H11, H12 and H13": "1 C at 1.08 to 1.09 Å", "O1": "2 C at 1.35 and 1.43 Å (117° apart)", "O2": "1 C at 1.24 Å", "S": "2 C at 1.70 and 1.73 Å (93° apart)", "Br": "1 C at 1.89 Å"}, "lowest_mixture_of_other_formulas": [{"formula": "C", "share_of_atoms": 0.457}, {"formula": "CH4", "space_group": "I-43m", "share_of_atoms": 0.286, "formation_energy_eV_per_atom": -0.258, "structure_is_from": "the Materials Project"}, {"formula": "(H3O)Br·2H2O", "space_group": "Cc", "share_of_atoms": 0.157, "formation_energy_eV_per_atom": -0.978, "structure_is_from": "the Materials Project"}, {"formula": "(H3O)Br", "space_group": "R3m", "share_of_atoms": 0.071, "formation_energy_eV_per_atom": -0.827, "structure_is_from": "the Materials Project"}, {"formula": "S", "share_of_atoms": 0.029}], "energy_above_that_mixture_meV_per_atom": 227}, "structure": {"cell": {"a": 3.873, "b": 11.018, "c": 16.803, "beta": 91.17}, "sites": [["C", "2a", 0.0207, 0, 0.3698], ["C", "2a", 0.042, 0.0365, 0.5147], ["C", "2a", 0.0874, 0.9241, 0.3065], ["C", "2a", 0.1245, 0.9656, 0.4475], ["C", "2a", 0.131, 0.0001, 0.5901], ["C", "2a", 0.1765, 0.0432, 0.0052], ["C", "2a", 0.1951, 0.5563, 0.786], ["C", "2a", 0.2304, 0.0293, 0.9229], ["C", "2a", 0.2685, 0.9404, 0.0464], ["C", "2a", 0.2749, 0.8151, 0.3186], ["C", "2a", 0.3089, 0.8549, 0.4602], ["C", "2a", 0.3205, 0.8913, 0.6037], ["C", "2a", 0.3442, 0.9064, 0.7516], ["C", "2a", 0.3647, 0.9175, 0.9017], ["C", "2a", 0.3841, 0.7822, 0.3933], ["C", "2a", 0.4083, 0.8217, 0.5382], ["C", "2a", 0.4297, 0.853, 0.6824], ["C", "2a", 0.4652, 0.8574, 0.8278], ["H", "2a", 0.0276, 0.634, 0.7737], ["H", "2a", 0.0565, 0.0556, 0.6402], ["H", "2a", 0.0995, 0.6203, 0.4945], ["H", "2a", 0.0774, 0.1249, 0.0321], ["H", "2a", 0.1234, 0.5835, 0.6384], ["H", "2a", 0.175, 0.9843, 0.7524], ["H", "2a", 0.263, 0.5541, 0.849], ["H", "2a", 0.2474, 0.9241, 0.1096], ["H", "2a", 0.3328, 0.7597, 0.2672], ["H", "2a", 0.4297, 0.5622, 0.7514], ["H", "2a", 0.4031, 0.2736, 0.3141], ["H", "2a", 0.4407, 0.2394, 0.4528], ["H", "2a", 0.4698, 0.1992, 0.5978], ["O", "2a", 0.0167, 0.4446, 0.7695], ["O", "2a", 0.359, 0.2638, 0.1672], ["S", "2a", 0.4242, 0.8302, 0.9863], ["Br", "2a", 0.1364, 0.1616, 0.8542]], "relaxed_in": "r²SCAN+rVV10", "before_relaxation": {"source": "a measured one from the Crystallography Open Database", "space_group": "P2_1", "cell": {"a": 4.088, "b": 11.072, "c": 16.924, "beta": 91.61}, "sites": [["C", "2a", 0.0193, 0, 0.3682], ["C", "2a", 0.0413, 0.0365, 0.513], ["C", "2a", 0.0912, 0.9265, 0.306], ["C", "2a", 0.1233, 0.9673, 0.4456], ["C", "2a", 0.1356, 0.0018, 0.5872], ["C", "2a", 0.1778, 0.0389, 0.0005], ["C", "2a", 0.1878, 0.5557, 0.7876], ["C", "2a", 0.2377, 0.027, 0.92], ["C", "2a", 0.2645, 0.9371, 0.0407], ["C", "2a", 0.2796, 0.8218, 0.3178], ["C", "2a", 0.31, 0.8606, 0.4582], ["C", "2a", 0.3267, 0.8974, 0.6004], ["C", "2a", 0.3537, 0.9106, 0.7475], ["C", "2a", 0.3701, 0.9186, 0.8985], ["C", "2a", 0.3854, 0.7894, 0.3918], ["C", "2a", 0.4104, 0.8294, 0.536], ["C", "2a", 0.4377, 0.8598, 0.6798], ["C", "2a", 0.4745, 0.8618, 0.8239], ["H", "2a", 0.0582, 0.6244, 0.772], ["H", "2a", 0.0728, 0.0479, 0.6301], ["H", "2a", 0.0796, 0.6071, 0.4939], ["H", "2a", 0.0902, 0.1074, 0.0236], ["H", "2a", 0.0975, 0.571, 0.6405], ["H", "2a", 0.217, 0.9778, 0.7466], ["H", "2a", 0.2398, 0.56, 0.8431], ["H", "2a", 0.2399, 0.9273, 0.0948], ["H", "2a", 0.3326, 0.7742, 0.2747], ["H", "2a", 0.3864, 0.5552, 0.7586], ["H", "2a", 0.4199, 0.2944, 0.3168], ["H", "2a", 0.4627, 0.2605, 0.456], ["H", "2a", 0.491, 0.2195, 0.6013], ["O", "2a", 0.006, 0.4465, 0.7708], ["O", "2a", 0.3486, 0.2731, 0.1717], ["S", "2a", 0.4221, 0.83, 0.9814], ["Br", "2a", 0.1462, 0.1601, 0.8521]]}}, "measured": ["Measured at an unlisted temperature: a = 4.088 Å, b = 11.072 Å, c = 16.924 Å and β = 91.61° (Acta Crystallographica E, 2007; COD 2212536). The relaxed volume is 6.4% smaller. In the measured cell, the relaxed fractional coordinates put every atom but H within 0.12 Å of its measured place, and every H within 0.27 Å. A measured place of H is often rough, above all where it was found with X-rays, which hardly see H and put it too near the atom that it is bonded to."], "notes_on_the_results": {"notes": ["DFT reaches this structure both by itself and after a learned potential has taken the relaxation's first steps. No distortion of lower symmetry was looked for, except any that an order of spins or orbitals brings, so the crystal may be unstable against one.", "Its volume ends 6% smaller than in the measured structure from which it began. The calculation leaves out thermal and zero-point expansion.", "The strongest bonds, judged by their lengths, form separate C₁₈H₁₃O₂SBr groups, and the shortest contact between those is H–O at 2.30 Å. Between atoms other than H it is C–O at 2.96 Å.", "No moments survive from a start with parallel spins.", "The band gap is indirect, from Γ to the zone-boundary point k = (0.5, 0, −0.5). The least direct gap lies at Γ. Here k is in the reciprocal axes of the conventional cell."]}, "run_times": {"relaxation_and_ground_state": ["The learned potential PET-MAD, first guess at the structure, which DFT may not use (70 atoms): 50 s on 4 vCPUs (AMD EPYC).", "r²SCAN+rVV10 single point, 2 runs (70 atoms, 12 k-points, spin-polarised): 16 to 17 s each on 16 vCPUs (AMD EPYC).", "r²SCAN+rVV10 relaxation, 5 runs (70 atoms): from 10 s (12 k-points, 2 steps) to 46 s (12 k-points, 14 steps) on 16 vCPUs, summing to 2.5 min.", "r²SCAN+rVV10 single point with band energies, 2 runs (70 atoms, 12 k-points): 12 s (bands at 10 k-points) and 45 s (bands at 41 k-points) on 16 vCPUs.", "Together these used 68 vCPU-minutes."]}}